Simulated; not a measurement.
{"formula": "YIr2Ga2", "space_group": "I4/mmm", "property": "Bader charges", "method": {"name": "r²SCAN, with Bader's analysis of the density", "program": "our DFT code", "known_error": "In our tests on over 100 crystals, our DFT code's and VASP's mean charges of an element differed by 0.01 e in the median, and by about 0.3 e at most, in perchlorates, where our DFT code's match a calculation with all the electrons."}, "notes": ["A Bader charge is not an oxidation state: in a salt it's usually smaller, and in an alloy it also counts how the atoms share the space.", "Our own script averages the atoms' charges, and gives any maximum of the density on a bond between two like atoms of a non-metal or metalloid to those atoms.", "Electrons between the atoms, as in an electride, count as an atom's unless the density has a maximum there.", "The values leave out spin–orbit coupling."], "caution": "The crystal's structure or ground state is in some doubt; see the notes after the results.", "values": {"mean_charges_e": {"Y": 1.86, "Ir": -1.46, "Ga": 0.52}, "mean_basin_volumes_Å3": {"Y": 15.0, "Ir": 24.4, "Ga": 13.4}}, "structure": {"cell": {"a": 4.027, "c": 11.161}, "sites": [["Y", "2a", 0, 0, 0], ["Ir", "4e", 0, 0, 0.3868], ["Ga", "4d", 0, 0.5, 0.25]], "relaxed_in": "r²SCAN", "starting_structure": "a calculated one from the Alexandria database"}, "ground_state": {"method": "r²SCAN", "program": "our DFT code", "energy_above_hull_meV_per_atom": 90, "magnetic_order": "none"}, "notes_on_the_results": {"notes": ["The remaining notes are on the crystal's structure and ground state.", "Another structure of this formula, one from OQMD in space group P4/nmm, lies 85 meV per atom below the crystal."]}, "run_times": {"this_property": ["Our DFT code, r²SCAN single point with Bader charges (5 atoms, 972 k-points): 20 s on 4 vCPUs (Intel Xeon)."]}}